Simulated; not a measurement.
{"formula": "K4SnSiSe6", "space_group": "P1", "property": "relaxed structure and formation energy", "method": {"name": "r²SCAN+rVV10", "program": "dft"}, "notes": ["A learned potential took the relaxation's first steps, and DFT finished it. No distortion of lower symmetry was looked for, except any that an order of spins or orbitals brings, so the crystal may be unstable against one.", "The values with spin–orbit coupling rest on a further run, with no atom moved. All the others leave it out.", "The hull is built from a list of measured and predicted phases of these elements, in the same method. Most of those were relaxed by a learned potential and then loosely by DFT, which in a few left the potential's cell as it was.", "A label such as K1 counts that element's sites, in the structure's order.", "Our list of phases has no other structure of this formula, so none was compared.", "The gap in r²SCAN+rVV10 is typically 20 to 30% too narrow, by our tests."], "structure": {"cell": {"a": 6.832, "b": 7.426, "c": 8.52, "alpha": 74.86, "beta": 73.42, "gamma": 67.15}, "sites": [["K", "1a", 0, 0, 0], ["K", "1a", 0.2061, 0.4099, 0.2294], ["K", "1a", 0.4726, 0.7321, 0.424], ["K", "1a", 0.7541, 0.6663, 0.7968], ["Sn", "1a", 0.4675, 0.2615, 0.7983], ["Si", "1a", 0.7564, 0.1395, 0.4234], ["Se", "1a", 0.2591, 0.611, 0.8261], ["Se", "1a", 0.4047, 0.1459, 0.5596], ["Se", "1a", 0.4776, -0.0002, 0.0459], ["Se", "1a", 0.7439, 0.3744, 0.1971], ["Se", "1a", 0.852, 0.2415, 0.6253], ["Se", "1a", 0.9533, 0.8259, 0.3966]], "relaxed_in": "r²SCAN+rVV10", "before_relaxation": {"source": "a calculated one from the Open Quantum Materials Database", "space_group": "P1", "cell": {"a": 6.983, "b": 7.63, "c": 8.774, "alpha": 75.38, "beta": 72.77, "gamma": 66.66}, "sites": [["K", "1a", 0, 0, 0], ["K", "1a", 0.2099, 0.4044, 0.2203], ["K", "1a", 0.4565, 0.7405, 0.4197], ["K", "1a", 0.7639, 0.665, 0.7851], ["Sn", "1a", 0.472, 0.259, 0.7899], ["Si", "1a", 0.751, 0.1399, 0.4195], ["Se", "1a", 0.267, 0.6047, 0.8237], ["Se", "1a", 0.3996, 0.1553, 0.5545], ["Se", "1a", 0.4825, 0.0003, 0.0306], ["Se", "1a", 0.743, 0.3703, 0.2], ["Se", "1a", 0.8551, 0.2295, 0.6169], ["Se", "1a", 0.9413, 0.8291, 0.3877]]}}, "values": {"formation_energy_eV_per_atom": -1.082, "energy_above_hull_meV_per_atom": 9, "cohesive_energy_eV_per_atom": 3.43, "band_gap_eV": 2.27, "gap_is_direct": false, "least_direct_gap_eV": 2.28, "density_g_per_cm3": 3.43, "volume_Å3_per_atom": 31.35, "magnetic_order": "none", "formation_energy_with_spin_orbit_eV_per_atom": -1.081, "band_gap_with_spin_orbit_eV": 2.24, "least_direct_gap_with_spin_orbit_eV": 2.27, "dimensions_of_bonding": 3, "is_polar": true, "nearest_neighbours_Å": {"Si–Se": 2.23, "Sn–Se": 2.46, "K–Se": 3.23}, "neighbours": {"K1": "6 Se at 3.23 to 3.48 Å [KSe₆ octahedron, angles 72 to 116°; 1 more Se at 4.15 Å]", "K2 and K3": "7 Se at 3.29 to 3.86 Å [more Se from 4.37 Å]", "K4": "7 Se at 3.32 to 3.85 Å [1 more Se at 4.39 Å]", "Sn": "4 Se at 2.46 to 2.60 Å [SnSe₄, with angles of 88 to 120°]", "Si": "4 Se (2 at 2.23, 1 at 2.34 and 1 at 2.38 Å) [SiSe₄ tetrahedron, angles 100 to 119°]", "Se1 and Se3": "1 Sn at 2.46 to 2.47 Å and 5 K at 3.23 to 3.49 Å", "Se2": "1 Si at 2.34 Å, 1 Sn at 2.60 Å (Si–Se–Sn 86°) and 3 K (1 at 3.29, 1 at 3.38 and 1 at 3.85 Å)", "Se4 and Se6": "1 Si at 2.23 Å and 5 K at 3.26 to 3.55 Å", "Se5": "1 Si at 2.38 Å, 1 Sn at 2.59 Å (Si–Se–Sn 86°) and 4 K at 3.45 to 3.86 Å"}, "shortest_distances_of_other_pairs_Å": {"Sn–Si": 3.38, "K–Si": 3.75, "K–Sn": 3.84, "K–K": 4.0}, "lowest_mixture_of_other_formulas": [{"formula": "K2SiSe3", "space_group": "P-1", "share_of_atoms": 0.5, "formation_energy_eV_per_atom": -1.129, "structure_is_by_analogy": true}, {"formula": "K2SnSe3", "space_group": "Cmce", "share_of_atoms": 0.5, "formation_energy_eV_per_atom": -1.053, "structure_is_by_analogy": true}], "energy_above_that_mixture_meV_per_atom": 9}, "notes_on_the_results": {"notes": ["Through its 4 Se, Sn shares an edge with 1 Si. Through its 4 Se, Si shares an edge with 1 Sn. That count leaves out K.", "The formation energy is relative to bcc K, grey Sn, diamond Si and trigonal Se.", "No moments survive from a start with parallel spins.", "The band gap is indirect, from a point near k = (0.04, 0.38, 0.34) to Γ. The least direct gap lies at Γ. Here k is in the reciprocal axes of the conventional cell."], "on_the_method": {"known_error": "On compounds with a large volume per atom in our tests, it missed measured formation enthalpies by 0.06 eV per atom and volumes by 1.7% on average. Its competing phases and elements may have used any of our builds. Put on one zero, their energies agreed within 0.13 meV per atom in nine of ten, but about one magnetic run in fifty ended in another state."}}, "run_times": {"relaxation_and_ground_state": ["The learned potential PET-MAD, first guess at the structure, which DFT may not use (12 atoms): 14 s on 4 vCPUs (AMD EPYC).", "r²SCAN+rVV10 single point, 2 runs (12 atoms): 8 s (36 k-points, spin-polarised) and 10 s (120 k-points) on 16 vCPUs (AMD EPYC).", "r²SCAN+rVV10 single point (12 atoms, 18 k-points): 15 s on 4 vCPUs (Intel Xeon).", "r²SCAN+rVV10 relaxation (12 atoms, 36 k-points, 6 steps): 12 s on 16 vCPUs (AMD EPYC).", "r²SCAN+rVV10 single point with band energies, 3 runs (12 atoms, 36 k-points): from 10 s (bands at 15 k-points) to 29 s (bands at 105 k-points) on 16 vCPUs (Intel Xeon), summing to 52 s.", "r²SCAN+rVV10+SOC single point with band energies (12 atoms, 18 k-points, bands at 14 k-points): 24 s on 16 vCPUs (Intel Xeon).", "Together these used 30 vCPU-minutes."]}}